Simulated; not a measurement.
{"formula": "C2H4BrN3", "space_group": "P2_1/c", "property": "electric field gradients and quadrupole couplings", "method": {"name": "r²SCAN+rVV10", "program": "dft", "known_error": "In our tests on 74 crystals, 83 quadrupole couplings of various elements lay typically 10% from the measured ones, and within 25% four times in five, though small ones can be far off."}, "notes": ["The gradients are for atoms at rest. Vzz is the tensor's principal value of largest size. A coupling is the size of eQVzz/h, for the isotope's tabulated quadrupole moment Q (Stone, IAEA, INDC(NDS)-0833, 2021). A site's number counts its element's sites in the structure's order.", "Our tests had no ²H, and no ¹⁴N in a molecule. Where water or a CH₃, NH₃ or NH₄ group turns, a measured coupling is an average, and can be far smaller.", "The remaining notes are on the crystal's structure and ground state.", "In a crystal of molecules, the gap in r²SCAN+rVV10 was typically 35 to 45% narrower than by G₀W₀ in our tests."], "caution": "Some of these results are doubtful; see the notes after them.", "values": {"sites": {"C1": {"Vzz_1e21_V_per_m2": -2.93, "asymmetry": 0.52}, "C2": {"Vzz_1e21_V_per_m2": -2.76, "asymmetry": 0.25}, "H1": {"Vzz_1e21_V_per_m2": 2.81, "asymmetry": 0.06, "isotope": "2H", "quadrupole_coupling_size_MHz": 0.194, "highest_NQR_line_MHz": 0.148}, "H2": {"Vzz_1e21_V_per_m2": 2.76, "asymmetry": 0.13, "isotope": "2H", "quadrupole_coupling_size_MHz": 0.19, "highest_NQR_line_MHz": 0.149}, "H3": {"Vzz_1e21_V_per_m2": 2.76, "asymmetry": 0.12, "isotope": "2H", "quadrupole_coupling_size_MHz": 0.191, "highest_NQR_line_MHz": 0.149}, "H4": {"Vzz_1e21_V_per_m2": 2.84, "asymmetry": 0.08, "isotope": "2H", "quadrupole_coupling_size_MHz": 0.197, "highest_NQR_line_MHz": 0.151}, "N1": {"Vzz_1e21_V_per_m2": -9.32, "asymmetry": 0.7, "isotope": "14N", "quadrupole_coupling_size_MHz": 4.61, "highest_NQR_line_MHz": 4.26}, "N2": {"Vzz_1e21_V_per_m2": 5.28, "asymmetry": 0.69, "isotope": "14N", "quadrupole_coupling_size_MHz": 2.61, "highest_NQR_line_MHz": 2.4}, "N3": {"Vzz_1e21_V_per_m2": -3.29, "asymmetry": 0.84, "isotope": "14N", "quadrupole_coupling_size_MHz": 1.63, "highest_NQR_line_MHz": 1.56}, "Br": {"Vzz_1e21_V_per_m2": 5.65, "asymmetry": 0.68, "Vzz_axis": "at 30° to the line to its nearest atom, an H", "isotope": "79Br", "quadrupole_coupling_size_MHz": 42.1, "highest_NQR_line_MHz": 22.6}}}, "structure": {"cell": {"a": 4.832, "b": 10.167, "c": 9.741, "beta": 104.56}, "sites": [["C", "4e", 0.0112, 0.176, 0.117], ["C", "4e", 0.1647, 0.6485, -0.0022], ["H", "4e", 0.0615, 0.0971, 0.1928], ["H", "4e", 0.2633, 0.1377, 0.9712], ["H", "4e", 0.2862, 0.7042, 0.8113], ["H", "4e", 0.2908, 0.5609, 0.0285], ["N", "4e", 0.0161, 0.1946, 0.4345], ["N", "4e", 0.1233, 0.196, 0.0087], ["N", "4e", 0.1737, 0.7261, 0.8857], ["Br", "4e", 0.4647, 0.063, 0.7955]], "relaxed_in": "r²SCAN+rVV10", "starting_structure": "a measured one from the Crystallography Open Database"}, "ground_state": {"method": "r²SCAN+rVV10", "program": "dft", "energy_above_hull_meV_per_atom": 216, "magnetic_order": "none"}, "notes_on_the_results": {"notes": ["By Löwdin's projections, Br's p orbital along the axis of Vzz holds 1.86 electrons, and the two across it 1.94 each on average. These counts move charge from anions to cations, so they compare only between sites with like neighbours, and to about 0.03 electron. In our tests an imbalance of under 0.2 electron followed the gradient poorly.", "Where the asymmetry is near 1, Vzz's sign and axis say little.", "The remaining notes are on the crystal's structure and ground state.", "Its volume ends 5% smaller than in the measured structure from which it began. The calculation leaves out thermal and zero-point expansion."]}, "run_times": {"this_property": ["r²SCAN+rVV10 single point with electric field gradients (40 atoms, 84 k-points): 11 s on 16 vCPUs (AMD EPYC).", "r²SCAN+rVV10 single point (40 atoms, 84 k-points): 16 s on 16 vCPUs (AMD EPYC).", "Together these used 7.2 vCPU-minutes."]}}